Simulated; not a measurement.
{"formula": "BaZnSnS4", "space_group": "Fdd2", "property": "piezoelectric response", "method": {"name": "r²SCAN+rVV10, from the Berry phases and stresses of strained cells, the Born charges and the vibrations at Γ, at 0 K, with the response to a field in r²SCAN", "program": "dft", "known_error": "In our tests of r²SCAN on three crystals like wurtzite, d₃₃ was 2 to 20% from the measured one, and a soft crystal's coefficients, or those whose electrons' and atoms' parts largely cancel, can be much further off."}, "notes": ["The coefficients are the independent ones of one domain, in Voigt's notation, with x along a and y in the plane of a and b. e is for a held strain, and d for a free crystal. Both change sign in the inverted crystal.", "The values leave out spin–orbit coupling.", "The remaining notes are on the crystal's structure and ground state.", "The gap in r²SCAN+rVV10 is typically 20 to 30% too narrow, by our tests."], "caution": "Some of these results are doubtful; see the notes after them.", "values": {"largest_longitudinal_e_C_per_m2": 0.03, "largest_longitudinal_d_pC_per_N": 0.6, "largest_shear_d_pC_per_N": 1.9, "size_of_hydrostatic_d_pC_per_N": 0.2, "largest_longitudinal_g_mV_m_per_N": 7.8, "largest_thickness_coupling_k2_percent": 0.0, "largest_shear_thickness_coupling_k2_percent": 0.1, "largest_clamped_film_e31f_C_per_m2": 0.07, "largest_harvesting_figure_GPa": 0.06, "e_C_per_m2": {"e15": -0.03, "e24": -0.01, "e31": 0.06, "e32": -0.01, "e33": -0.03}, "d_pC_per_N": {"d15": -1.2, "d24": -0.5, "d31": 1.2, "d32": -0.6, "d33": -0.5}, "elastic_constants_GPa": {"C11": 73.1, "C12": 25.6, "C13": 22.3, "C22": 49.6, "C23": 27.6, "C33": 78.4, "C44": 14.8, "C55": 25.5, "C66": 15.7}}, "structure": {"cell": {"a": 21.391, "b": 21.868, "c": 12.689}, "sites": [["Ba", "8a", 0, 0, 0.0034], ["Ba", "8a", 0, 0, 0.5], ["Ba", "16b", 0.001, 0.2482, 0.0019], ["Zn", "16b", 0.0723, 0.1253, 0.2143], ["Zn", "16b", 0.1115, 0.1246, 0.7501], ["Sn", "16b", 0.0701, 0.375, 0.2917], ["Sn", "16b", 0.1132, 0.3757, 0.752], ["S", "16b", 0.0277, 0.3759, 0.6327], ["S", "16b", 0.0327, 0.124, 0.8718], ["S", "16b", 0.0457, 0.1261, 0.3886], ["S", "16b", 0.0482, 0.3742, 0.1083], ["S", "16b", 0.1248, 0.4573, 0.3776], ["S", "16b", 0.1263, 0.4569, 0.8791], ["S", "16b", 0.125, 0.0431, 0.1294], ["S", "16b", 0.1245, 0.0432, 0.6266]], "relaxed_in": "r²SCAN+rVV10", "starting_structure": "a measured one from the Crystallography Open Database"}, "ground_state": {"method": "r²SCAN+rVV10", "program": "dft", "energy_above_hull_meV_per_atom": 10, "magnetic_order": "none"}, "notes_on_the_results": {"notes": ["The longitudinal e is largest in size along c, at −0.03 C/m². Of that, +0.03 comes from the electrons with the atoms held, and −0.06 from the atoms' shifts, to which the vibration at 249 cm⁻¹ (86% S, by kinetic energy) gives −0.08.", "A plate's most nearly longitudinal thickness vibration has a coupling k² of under 0.1%, however the plate is cut. A shear thickness vibration's k² is up to 0.1%, with the normal along (x, y, z) = (0.84, 0.00, 0.54). Its motion is along (x, y, z) = (−0.55, 0.00, 0.83), with an e of 0.03 C/m² in size and a stiffness at zero field of 26.5 GPa. The static permittivity along that normal is 9.0.", "In a film that its substrate holds in the plane, the transverse coefficient e₃₁,f, which is the charge on its faces for a stretch in the plane, is up to 0.07 C/m² in size, with the film's normal along c. With that normal, e₃₁,f is +0.07 C/m² for a stretch along (x, y, z) = (1.00, 0.00, 0.00), against 0.00 for one across that. Of the +0.07, +0.05 comes from the electrons with the atoms held, and +0.02 from the atoms' shifts. The harvesting figure e₃₁,f²/ε is up to 0.06 GPa, with the normal along c, where the film's relative permittivity is 9.1.", "In size, the largest longitudinal d is 0.6 pC/N, along (x, y, z) = (0.00, 0.67, 0.74). The largest voltage coefficient g of a plate with electrodes on its faces, which is d over the free crystal's permittivity, both along its normal, is 7.8 mV m/N, along (x, y, z) = (0.00, 0.72, 0.69). The largest shear coefficient of any cut is 1.9 pC/N in size, with the field along c, and the shear in the plane normal to the field. The hydrostatic coefficient, which is the polarisation that an equal pressure on all sides gives, is 0.2 pC/N in size. For a field along the polar axis, in whichever sense gives the larger result, the least of the three principal strain coefficients is −0.6 pC/N. That is no further from zero than its error of 0.8 pC/N, so its sign isn't settled.", "No total e here reaches 0.1 C/m², and two programs' values can differ by 0.02 C/m², so e and the figures that follow from it are rough."]}, "run_times": {"this_property": ["r²SCAN+rVV10 finite-difference Γ-point phonons with their ground state (56 atoms, 16 k-points): 45 min on 16 vCPUs (Intel Xeon).", "r²SCAN DFPT permittivity and Born charges with their ground state (56 atoms, 16 k-points, further k-points of its own for the field's response): 2.2 min on 16 vCPUs (Intel Xeon).", "r²SCAN+rVV10 single point with Berry-phase polarisation, 7 runs (56 atoms, 2×2×2 k-mesh): 26 to 42 s each on 16 vCPUs (Intel Xeon), summing to 3.9 min.", "Together these used 14 vCPU-hours."]}}